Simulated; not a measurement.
{"formula": "LaMgNi4", "space_group": "F-43m", "property": "phonon-limited electrical resistivity", "method": {"name": "An attempt at harmonic phonons and their coupling to the electrons by linear response in r²SCAN, without spin–orbit coupling, and then at the Boltzmann equation, whose result our own script scales to the converged plasma energy", "program": "dft", "known_error": "In our tests it gave 0.35 to 1.6 times the measured resistivities of 37 compounds, and typically 0.85 times."}, "caution": "Some of these results are doubtful; see the notes after them.", "structure": {"cell": {"a": 7.08}, "sites": [["La", "4a", 0, 0, 0], ["Mg", "4c", 0.25, 0.25, 0.25], ["Ni", "16e", 0.6231, 0.6231, 0.6231]], "relaxed_in": "r²SCAN", "starting_structure": "a calculated one from the Materials Project"}, "values": {"resistivity_300K_microohm_cm": null}, "ground_state": {"method": "r²SCAN", "program": "dft", "energy_above_hull_meV_per_atom": 0, "magnetic_order": "ferromagnetic", "kind_of_order_is_decided_in_this_method": false}, "notes_on_the_results": {"notes": ["No value is given. The ground state has moments, which a run in PBEsol didn't keep, and this calculation is of the crystal without them.", "The run's numbers follow all the same. They may be far off.", "The DFT code relaxed the crystal again in r²SCAN, where its volume is 0.2% smaller. Linear response gave its harmonic phonons and their coupling to the electrons, on a mesh that stands for a supercell 12 Å wide. The electrons' smearing of 0.4 eV, with which the phonons were calculated, can hide a weak charge-density wave. For the sums over the Fermi surface, the phonons and their coupling were interpolated onto a much denser mesh.", "By the Boltzmann equation, phonons give a perfect crystal 21.5 μΩ cm at 300 K.", "Carriers, in r²SCAN: a plasma energy of 3.48 eV, 0.79 states per eV per atom at the Fermi level, and a root mean square speed of 0.29 × 10⁶ m/s.", "Scattering: λ = 0.20, and λ_tr = 0.21 with each collision counted by how much it turns the current. Half of λ_tr comes from phonons under 16.8 meV. The lifetime, by Drude's formula, is 18.8 fs.", "In μΩ cm, the resistivity is 1207 λ_tr over the square of the plasma energy in eV, times 0.96 for how fully 300 K excites the phonons, and times 1.04 for the rest: the current favours the states that scatter least, and the bands change within kT of the Fermi level. With only the temperature and the phonons' excitation changed, as in Ziman's formula, it rises by 0.359% per K at 300 K, and falls to 3.44 μΩ cm at 77 K, where that formula errs high. Half of the resistivity at 77 K comes from phonons under 15.6 meV.", "The mean free path, weighted by the current, is 6.35 nm. A square wire 8 nm wide along an edge of the cubic cell would have 40.2 μΩ cm, if its walls scatter every electron diffusely. Wires in other directions may differ: in our two tests on cubic metals, they gave up to 7% more in NiAl, and about twice as much in ReO₃.", "By Drude's formula, the resistivity is scaled from the plasma energy on the Fermi surface's mesh to the converged one. The mean free path isn't scaled, and its change with the mesh isn't given. With an eighth of the points on the mesh for the Fermi surface, the resistivity comes out 3% lower, and the wire's differs by 1%. The density of states on the mesh for the Fermi surface is 3% below the converged one, so λ is probably about as much too low. The figure that is given for the states at the Fermi level is the converged one, and not the mesh's. The phonons' own mesh wasn't refined. At q = (0.5, 0.5, 0.5) in the reciprocal axes of the cell that is given, where a distortion would double the primitive cell, the phonons are merely interpolated, so an instability there could be missed.", "The remaining notes are on the crystal's structure and ground state.", "The magnetic order is undecided, since the lowest states are too close to rank with confidence. DFT often gives a metal weak moments that the real one lacks, so this one's may not be real."]}, "run_times": {"this_property": ["r²SCAN single point, 2 runs (6 atoms): 7 s (5×5×5 k-mesh) and 13 s (1,024 k-points) on 4 vCPUs (Intel Xeon).", "r²SCAN relaxation (6 atoms, 432 k-points, 5 steps): 18 s on 4 vCPUs (Intel Xeon).", "r²SCAN DFPT electron–phonon coupling with its ground state, Boltzmann resistivity and Eliashberg equations (6 atoms, 432 k-points, 16-point q-mesh, 8,192-point fine k- and q-mesh): 9.7 min on 16 vCPUs (AMD EPYC).", "Together these used 2.6 vCPU-hours."]}}